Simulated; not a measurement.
{"formula": "BaSrNi4Ge2", "space_group": "P-6m2", "property": "surface energy and work function", "of": {"face": "(1 0 -1 1)", "terminations": ["Ni, with Ni at 0.51 Å and Sr at 0.92 Å beneath it as cut", "Ge, with Ni at 0.41 Å beneath it as cut"]}, "method": {"name": "r²SCAN on a slab", "program": "dft", "known_error": "In our r²SCAN tests, work functions were 0.2 eV too low on average and up to 0.7 (37 faces of 16 crystals), and five elements' mean surface energies within 21% of measurement; compounds' are untested."}, "notes": ["The slab has no spin, so any moment that Ni would take up at the face is left out.", "The surface stress is rough: in our test on one face of a metal, it went from 0.8 to 1.9 N/m with the mesh and the thickness.", "The cut breaks 10.7 Ni–Ge (2.40 Å), 6.4 Ba–Ge (3.67 Å), 6.4 Ba–Ni (3.41 Å), 6.4 Ni–Ni (2.46 Å), 6.4 Sr–Ni (3.30 Å) and 4.3 Sr–Ge (3.53 Å) bonds per nm², for the two new faces together.", "The slab's two sides differ, so its energy and stress are their means, and any pair of numbers is in the order of the terminations.", "The slab is bare and stoichiometric. A learned potential (PET-OMat) chose its cut and starting positions, from which r²SCAN relaxed it, with its middle held. A reconstruction may have been missed, and no other thickness was tried."], "caution": "Some of these results are doubtful; see the notes after them.", "structure": {"cell": {"a": 4.112, "c": 10.798}, "sites": [["Ba", "1a", 0, 0, 0], ["Sr", "1d", "1/3", "2/3", 0.5], ["Ni", "2g", 0, 0, 0.2881], ["Ni", "2h", "1/3", "2/3", 0.2267], ["Ge", "2i", "2/3", "1/3", 0.2587]], "relaxed_in": "r²SCAN", "starting_structure": "a calculated one from the Open Quantum Materials Database", "slab": {"atoms": 32, "thickness_A": 13.5, "surface_cell": {"a": 4.11, "b": 11.55, "gamma": 79.8}}}, "values": {"mean_surface_energy_J_per_m2": 1.24, "work_function_eV": [3.32, 3.74], "mean_tensile_surface_stress_averaged_over_directions_N_per_m": 0.6, "outer_atoms_move_out_from_slab_middle_A": [{"Ni": -0.21}, {"Ge": -0.2}]}, "ground_state": {"method": "r²SCAN", "program": "dft", "energy_above_hull_meV_per_atom": 21, "magnetic_order": "none"}, "notes_on_the_results": {"notes": ["Those differ slightly, which adds to the error of any difference between the runs, and can by itself fail a check.", "Another cut of this face gives 1.22 J/m², as the mean of its two sides."]}, "run_times": {"this_property": ["The learned potential PET-OMat, first guess at the structure, which DFT may not use (8 atoms): 10 s on 4 vCPUs (AMD EPYC).", "The learned potential PET-OMat, screening and relaxations of candidate slabs, 3 runs (at most 112 atoms): from 57 s (1 face) to 3.8 min (13 faces) on 16 vCPUs (AMD EPYC), summing to 5.7 min.", "r²SCAN relaxation in a fixed cell, 6 runs (cell with vacuum): from 37 s (16 atoms, 54 k-points, 5 steps) to 9.2 min (64 atoms, 20 k-points, 6 steps) on 16 vCPUs (Intel Xeon), summing to 22 min.", "r²SCAN single point (16 atoms, 112 k-points, cell with vacuum): 1.8 min on 16 vCPUs (Intel Xeon).", "r²SCAN single point, 9 runs: from 51 s (24 atoms, 84 k-points, cell with vacuum) to 8.8 min (64 atoms, 35 k-points, cell with vacuum) on 16 vCPUs (Intel Xeon), summing to 27 min.", "r²SCAN single point, 2 runs (8 atoms): 3.3 min (1,596 k-points) and 4.9 min (1,400 k-points) on 4 vCPUs (Intel Xeon).", "Together these used 16 vCPU-hours.", "These runs were for 6 cuts of its faces together."]}}